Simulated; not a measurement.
{"formula": "Li4Pt3O8", "space_group": "R-3m", "property": "refractive index and optical absorption", "method": {"name": "r²SCAN by independent particles, moved to HSE06's gap, without excitons, local fields, phonons or spin–orbit coupling", "program": "dft", "known_error": "In our tests on 54 crystals with direct gaps over 1.2 eV, it missed the refractive index measured below the gap by 3% on average, while Abbe numbers were about a quarter too high, and absorption near the edge was often only half the measured."}, "notes": ["If p, d or f levels of Pt form a band edge, spin–orbit coupling mixes them, which can brighten a weak or forbidden transition, though not one that parity forbids.", "If this gap lies between the filled and the empty d levels of Pt, excitations within that shell can absorb light far below it.", "The onsets share the error of HSE06's gap. We have no test on such crystals, and in our tests on nine compounds of Pd, Pt or Ir without moments, none an oxide, fluoride or chloride, HSE06 missed the measured gap by 0.3 eV on average, either way.", "Coordinates of k are in the reciprocal axes of the conventional cell.", "The remaining notes are on the crystal's structure and ground state.", "In our tests on compounds of Rh, Ir, Pd, Pt or Au with oxygen or a halogen, the gap in r²SCAN was typically 30 to 50% narrower than HSE06's, which may itself be too wide."], "caution": "Some of these results are doubtful; see the notes after them.", "structure": {"cell": {"a": 6.027, "c": 15.127}, "sites": [["Li", "3a", 0, 0, 0], ["Li", "3b", 0, 0, 0.5], ["Li", "6c", 0, 0, 0.3591], ["Pt", "9d", 0.5, 0, 0.5], ["O", "6c", 0, 0, 0.2328], ["O", "18h", 0.1611, 0.8389, 0.0938]], "relaxed_in": "r²SCAN", "starting_structure": "a calculated one from the Alexandria database"}, "values": {"refractive_index_at_long_wavelengths": 2.21, "electronic_permittivity": 4.89, "refractive_index_at_589_nm": 2.29, "refractive_index_at_589_nm_by_polarisation": {"across c": 2.36, "along c": 2.13}, "birefringence_at_long_wavelengths": 0.216, "birefringence_at_589_nm": 0.237, "abbe_number": 21, "onset_of_direct_absorption_at_1_per_μm_eV": 3.54, "onset_above_band_gap_eV": 0.38, "onset_of_direct_absorption_at_10_per_μm_eV": 4.44, "direct_absorption_at_589_nm_per_μm": 0, "efficiency_of_an_ideal_solar_cell_0.5_μm_thick_by_direct_absorption_percent": 1.4}, "ground_state": {"method": "r²SCAN", "program": "dft", "energy_above_hull_meV_per_atom": 40, "magnetic_order": "none"}, "notes_on_the_results": {"notes": ["Every transition is moved up by 1.45 eV, which makes the least direct gap 3.16 eV, as in HSE06. That is also its band gap.", "The transition across r²SCAN's least direct gap, at the zone-boundary point k = (0, 0.5, 1), is weak: its Kane energy 2|p|²/m is 0.01 eV, as a mean over polarisations (0.00 across c and 0.03 along c). No transition at that point up to 3.0 eV higher has a mean Kane energy of 1 eV.", "Direct absorption that is under 1 per μm, but can still matter in a thick piece, begins at the least direct gap of 3.16 eV.", "The polarisations' onsets lie close together: their spread, from where one reaches 1 per μm to where all do, is 0.04 eV.", "Up to 10 eV, the mean ε₂, smoothed by 0.1 eV, has peaks of 6.7 at 5.5 eV, 5.7 at 6.5 eV and 9.5 at 7.3 eV.", "Sunlight (AM1.5G) offers 1.2 mA/cm² above the band gap of 3.16 eV, of which a film 500 nm thick on a mirror, with no reflection at its front, absorbs 0.5. With only the radiative loss of a perfect absorber with that gap, a film's efficiency would be 1.4%.", "Spin–orbit coupling, which is left out, widens the least direct gap by 0.06 eV, and may move the onsets by as much."]}, "run_times": {"this_property": ["HSE06 single point with band energies (15 atoms, 4×4×4 k-mesh, bands at 1 k-point): 11 s on 16 vCPUs (Intel Xeon).", "r²SCAN single point with independent-particle optics (15 atoms, 5×5×5 k-mesh, 111 bands, k·p interpolation between the k-points): 54 s on 4 vCPUs (Intel Xeon).", "r²SCAN single point with independent-particle optics (15 atoms, 5×5×5 k-mesh, 1 k-point for the optics, 36 empty bands): 22 s on 4 vCPUs (Intel Xeon).", "Together these used 8.0 vCPU-minutes."]}}